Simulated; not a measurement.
{"formula": "Sr6Pd2N", "space_group": "P2_1/c", "property": "plasma frequency and Fermi velocity", "method": {"name": "r²SCAN", "program": "The DFT code and BoltzTraP2 26.3.1", "known_error": "In our tests on 28 metals, its plasma frequencies missed the measured ones by 13% in the median and were mostly too high, most of all in the magnets Fe and FeSn, at 1.7 and 2.6 times the measured."}, "notes": ["BoltzTraP2 interpolated the bands from 738 irreducible k-points. The sums over the Fermi surface are at 300 K, without spin–orbit coupling. The plasma frequency is Drude's, unscreened. All electrons are taken to have one mean free path λ, which isn't calculated. Correlations that make electrons heavier are left out.", "These are the figures of the magnetic order that is given, and can change much with that order."], "caution": "The crystal's structure or ground state is in some doubt; see the notes after the results.", "structure": {"cell": {"a": 7.153, "b": 8.009, "c": 12.401, "beta": 124.46}, "sites": [["Sr", "4e", 0.1147, 0.0385, 0.2364], ["Sr", "4e", 0.2122, 0.7074, 0.0601], ["Sr", "4e", 0.3615, 0.156, 0.061], ["Pd", "4e", 0.2885, 0.1045, 0.751], ["N", "2a", 0, 0, 0]], "relaxed_in": "r²SCAN", "starting_structure": "a calculated one from the Alexandria database"}, "values": {"plasma_frequency_eV": 1.81, "rms_fermi_velocity_1e5_m_per_s": 2.94, "resistivity_times_mean_free_path_1e-16_ohm_m2": 47.6, "lowest_plasma_frequency_eV": 1.63, "highest_plasma_frequency_eV": 2.11, "resistivity_times_mean_free_path_along_best_axis_1e-16_ohm_m2": 37.9, "resistivity_times_mean_free_path_along_worst_axis_1e-16_ohm_m2": 54.6, "spin_polarisation_of_current_percent": 4}, "ground_state": {"method": "r²SCAN", "program": "dft", "energy_above_hull_meV_per_atom": 29, "magnetic_order": "ferromagnetic", "kind_of_order_is_decided_in_this_method": false}, "notes_on_the_results": {"notes": ["The plasma frequency is 2.11 eV at 2° from the normal to the ab plane, 1.64 along b and 1.63 at 2° from a, with a root mean square of 1.81.", "The resistivity times λ is 37.9 × 10⁻¹⁶ Ω m² at 6° from the normal to the ab plane, 54.4 at 6° from a and 54.6 along b, with a harmonic mean of 47.6.", "The mean plasma frequency is 1.30 eV for the majority spin and 1.25 eV for the minority spin, which add in squares. In these sums the two spins have 0.18 and 0.29 states per eV and atom, with root-mean-square velocities of 3.48 and 2.57 × 10⁵ m/s. With one relaxation time, the current's spin polarisation is 4%, in favour of the majority spin.", "The remaining notes are on the crystal's structure and ground state.", "The magnetic order is undecided, since no order with opposed spins was tried. DFT often gives a metal weak moments that the real one lacks, so this one's may not be real."]}, "run_times": {"this_property": ["r²SCAN single point with band energies, 8 runs (18 atoms, 144 k-points, spin-polarised): from 77 s (bands at 45 k-points) to 2.6 min (bands at 320 k-points) on 16 vCPUs, summing to 17 min.", "BoltzTraP2, band interpolation and Boltzmann transport, 4 runs (18 atoms): from 3 s (17 bands, 45 irreducible k-points) to 5 s (17 bands, 738 irreducible k-points) on 4 vCPUs (Intel Xeon), summing to 14 s.", "Together these used 4.5 vCPU-hours."]}}